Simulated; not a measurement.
{"formula": "Ag2In2GeSe6", "space_group": "Cc", "property": "relaxed structure and ground state", "method": {"name": "optB86b-vdW", "program": "VASP 6.6.1", "in_general": "The crystal is relaxed with density functional theory in VASP, a plane-wave PAW code, using optB86b-vdW, a nonlocal van der Waals functional, with spin. DFT starts from a learned potential's guess (PET-MAD or PET-OMat) where that lies near the starting structure, and from the starting structure too where the guess goes far. A few collinear magnetic orders are tried wherever a moment survives, and the relaxation keeps the starting symmetry unless such an order lowers it. All this is at 0 K, for perfectly ordered crystals, without zero-point energy, spin–orbit coupling or a Hubbard U. VASP gives the energies, forces and stresses, and our own optimiser moves the atoms and the cell, with the stress corrected for the finite cutoff."}, "values": {"volume_Å3_per_atom": 26.25, "density_g_per_cm3": 5.7, "formation_energy_eV_per_atom": -0.32, "band_gap_eV": 0.29, "least_direct_gap_eV": 0.29, "magnetic_order": "none"}, "structure": {"cell": {"a": 12.786, "b": 7.552, "c": 12.726, "beta": 109.95}, "sites": [["Ag", "4a", 0, 0.0895, 0], ["Ag", "4a", 0.2089, 0.287, 0.676], ["In", "4a", 0.026, 0.4022, 0.3155], ["In", "4a", 0.3407, 0.0627, 0.0133], ["Ge", "4a", 0.276, 0.2379, 0.2534], ["Se", "4a", 0.0167, 0.261, 0.502], ["Se", "4a", 0.193, 0.0057, 0.8102], ["Se", "4a", 0.194, 0.2694, 0.0578], ["Se", "4a", 0.236, 0.4871, 0.3468], ["Se", "4a", 0.3948, 0.2389, 0.6252], ["Se", "4a", 0.4703, 0.245, 0.2943]], "relaxed_in": "optB86b-vdW", "starting_structure": "a measured one from the Crystallography Open Database", "before_relaxation": {"space_group": "Cc", "cell": {"a": 12.692, "b": 7.492, "c": 12.644, "beta": 109.5}, "sites": [["Ag", "4a", 0, 0.089, 0], ["Ag", "4a", 0.2027, 0.2947, 0.6597], ["In", "4a", 0.0205, 0.408, 0.3071], ["In", "4a", 0.3399, 0.0632, 0.0055], ["Ge", "4a", 0.2725, 0.2355, 0.2483], ["Se", "4a", 0.0091, 0.2639, 0.4894], ["Se", "4a", 0.1941, 0.0089, 0.8058], ["Se", "4a", 0.1966, 0.2661, 0.0553], ["Se", "4a", 0.2254, 0.4864, 0.3328], ["Se", "4a", 0.3925, 0.23, 0.62], ["Se", "4a", 0.4647, 0.2465, 0.294]]}}, "measured": ["Measured at an unlisted temperature: a = 12.692 Å, b = 7.492 Å, c = 12.644 Å and β = 109.50° (Krykhovets et al., Journal of Alloys and Compounds, 1999; COD 1509808). The relaxed volume is 1.9% larger. In the measured cell, the relaxed fractional coordinates put every atom within 0.13 Å of its measured place."], "notes_on_the_results": {"notes": ["Relaxed Ag₂In₂GeSe₆: space group Cc, 22 atoms in the primitive cell, 26.25 Å³ per atom, 5.70 g/cm³", "Neighbours: Ag1 has 5 Se (4 at 2.65 to 2.81 and 1 at 3.32 Å) [distorted AgSe₅ trigonal bipyramid; 2 more Se at 3.94 to 4.05 Å]. Ag2 has 4 Se (2 at 2.69, 1 at 2.70 and 1 at 2.78 Å) [AgSe₄, with angles of 90 to 123°]. In1 and In2 have 4 Se at 2.64 to 2.67 Å [InSe₄, with angles of 89 to 122°]. Ge has 4 Se (3 at 2.36 and 1 at 2.37 Å) [GeSe₄ tetrahedron, angles 105 to 120°]. Se1 and Se5 have 2 In at 2.64 to 2.66 Å and 2 Ag at 2.65 to 2.74 Å. Se2, Se3 and Se6 have 1 Ge at 2.36 Å, 1 In at 2.65 to 2.67 Å and 1 Ag at 2.70 to 2.81 Å. Se4 has 1 Ge at 2.37 Å, 1 In at 2.65 Å and 2 Ag at 2.69 and 3.32 Å. The shortest In–Ge distance is 3.67 Å, Ag–Ge 3.69 Å and In–In 3.96 Å.", "Formation energy: −0.320 eV per atom, from fcc Ag (space group Fm-3m), tetragonal In (space group I4/mmm), Ge (space group Fd-3m) and trigonal Se (space group P3_121).", "Magnetism: no moments survive from a start with parallel spins.", "Band gap (optB86b-vdW): 0.29 eV, direct, at Γ."]}, "run_times": {"this_calculation": ["The learned potential PET-MAD, first guess at the structure, which DFT may not use (22 atoms): 12 s on 4 vCPUs (Intel Xeon).", "VASP, optB86b-vdW single point, 2 runs (22 atoms): 4.3 min (15 k-points, spin-polarised, light settings) and 6.6 min (32 k-points) on 32 vCPUs (Intel Xeon).", "The learned potential PET-OMat, finite-difference Hessian to precondition DFT's relaxation (22 atoms): 13 s on 4 vCPUs (AMD EPYC).", "VASP, optB86b-vdW relaxation (22 atoms, 18 k-points, 4 steps): 8.3 min on 32 vCPUs (AMD EPYC).", "VASP, optB86b-vdW single point with band energies (22 atoms, 32 k-points, bands at 95 k-points): 33 min on 32 vCPUs (Intel Xeon).", "Together these used 28 vCPU-hours."]}}